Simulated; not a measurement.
{"formula": "Ba3ReN4", "space_group": "Pmn2_1", "property": "electric field gradients and quadrupole couplings", "method": {"name": "r²SCAN", "program": "dft", "known_error": "In our tests on 74 crystals, none a known magnet or with a U, 83 quadrupole couplings lay typically 10% from the measured ones, but small ones can be far off, and in four salts with nearly degenerate d orbitals Fe's Mössbauer splittings were mostly 1.6 to 3 times too large."}, "notes": ["The gradients are for atoms at rest. Vzz is the tensor's principal value of largest size. A coupling is the size of eQVzz/h, for the isotope's tabulated quadrupole moment Q (Stone, IAEA, INDC(NDS)-0833, 2021). A site's number counts its element's sites in the structure's order. The gradients are calculated with harder PAW data than usual, which can change the gradients at elements other than Re by about a tenth.", "Spin–orbit coupling is left out, which can move the gradients at and beside Re. In our tests it moved some heavy elements' by next to nothing, and Bi's in Bi₂Se₃ by over half.", "The gradients are those of the magnetic state, whose order, uneven filling of the orbitals or slight distortion can give a site a gradient or an asymmetry that the structure's symmetry forbids. Where it makes a site's atoms differ, the largest is given. An NQR line leaves out the hyperfine field of that order, which would split it.", "The remaining notes are on the crystal's structure and ground state.", "r²SCAN can give a metal moments that are too large, or that the real one lacks, and can choose the wrong order."], "caution": "Some of these results are doubtful; see the notes after them.", "structure": {"cell": {"a": 8.143, "b": 7.558, "c": 5.883}, "sites": [["Ba", "2a", 0, 0.1248, 0], ["Ba", "4b", 0.2417, 0.3445, 0.4883], ["Re", "2a", 0, 0.8307, 0.5363], ["N", "2a", 0, 0.0703, 0.481], ["N", "2a", 0, 0.811, 0.8445], ["N", "4b", 0.1869, 0.7209, 0.4392]], "relaxed_in": "r²SCAN", "starting_structure": "a calculated one from the Alexandria database"}, "values": {"sites": {"Ba1": {"Vzz_1e21_V_per_m2": -5.48, "asymmetry": 0.68, "isotope": "137Ba", "quadrupole_coupling_size_MHz": 31.3, "highest_NQR_line_MHz": 16.8}, "Ba2": {"Vzz_1e21_V_per_m2": -7.19, "asymmetry": 0.87, "isotope": "137Ba", "quadrupole_coupling_size_MHz": 41.0, "highest_NQR_line_MHz": 22.9}, "Re": {"Vzz_1e21_V_per_m2": 15.3, "asymmetry": 0.04, "Vzz_axis": "towards a neighbouring N", "isotope": "187Re", "quadrupole_coupling_size_MHz": 716, "highest_NQR_line_MHz": 215}, "N1": {"Vzz_1e21_V_per_m2": 1.37, "asymmetry": 0.67, "isotope": "14N", "quadrupole_coupling_size_MHz": 0.679, "highest_NQR_line_MHz": 0.623}, "N2": {"Vzz_1e21_V_per_m2": -0.64, "asymmetry": 0.43, "isotope": "14N", "quadrupole_coupling_size_MHz": 0.316, "highest_NQR_line_MHz": 0.271}, "N3": {"Vzz_1e21_V_per_m2": 1.89, "asymmetry": 0.35, "isotope": "14N", "quadrupole_coupling_size_MHz": 0.935, "highest_NQR_line_MHz": 0.783}}}, "ground_state": {"method": "r²SCAN", "program": "dft", "energy_above_hull_meV_per_atom": 100, "magnetic_order": "ferromagnetic", "kind_of_order_is_decided_in_this_method": false}, "notes_on_the_results": {"notes": ["Among the atoms of Re, Vzz lies along 2 different directions.", "By Löwdin's projections, Re's d orbitals hold 5.05 electrons, and dxy + dx²−y² − (dxz + dyz)/2 − dz² is +0.02, with z along the axis of Vzz. These counts move charge from anions to cations, so they compare only between sites with like neighbours, and to about 0.03 electron. A positive imbalance makes Vzz more positive, but uneven p orbitals, which aren't counted, often outweigh it.", "At Ba1, Ba2, N1, N2 and N3, a coarser mesh of k-points may change the gradient by up to a quarter, or by 0.04 × 10²¹ V/m² where it is small.", "Where the asymmetry is near 1, Vzz's sign and axis say little.", "The remaining notes are on the crystal's structure and ground state.", "The crystal lies 100 meV per atom above another structure of this formula, one built by analogy with a form of Ba₃WN₄, in space group Pbca.", "The magnetic order is undecided, since a rougher run with opposed spins, which are slight within the atomic spheres, ended near or below parallel spins and wasn't followed up.", "The ground state's bands, in r²SCAN, touch or overlap only slightly, and that functional can close a real gap."]}, "run_times": {"this_property": ["r²SCAN single point with electric field gradients, 2 runs (16 atoms, spin-polarised, 800 eV cutoff): 3.9 min (240 k-points) and 7.5 min (504 k-points) on 16 vCPUs (Intel Xeon).", "r²SCAN single point (16 atoms, 240 k-points, spin-polarised): 75 s on 16 vCPUs (AMD EPYC).", "Together these used 3.4 vCPU-hours."]}}